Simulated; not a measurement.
{"formula": "Y2Sc3Ga4", "space_group": "P2_1/c", "property": "plasma frequency and Fermi velocity", "method": {"name": "r²SCAN", "program": "The DFT code and BoltzTraP2 26.3.1", "known_error": "In our tests on 28 metals, its plasma frequencies missed the measured ones by 13% in the median and were mostly too high, most of all in the magnets Fe and FeSn, at 1.7 and 2.6 times the measured."}, "notes": ["BoltzTraP2 interpolated the bands from 2964 irreducible k-points. The sums over the Fermi surface are at 300 K, without spin–orbit coupling. The plasma frequency is Drude's, unscreened. All electrons are taken to have one mean free path λ, which isn't calculated. Correlations that make electrons heavier are left out."], "values": {"plasma_frequency_eV": 1.63, "rms_fermi_velocity_1e5_m_per_s": 1.99, "resistivity_times_mean_free_path_1e-16_ohm_m2": 40.4, "lowest_plasma_frequency_eV": 1.36, "highest_plasma_frequency_eV": 1.86, "resistivity_times_mean_free_path_along_best_axis_1e-16_ohm_m2": 32.6, "resistivity_times_mean_free_path_along_worst_axis_1e-16_ohm_m2": 55.4}, "structure": {"cell": {"a": 7.565, "b": 7.545, "c": 7.257, "beta": 107.8}, "sites": [["Y", "4e", 0.3047, 0.1773, 0.4263], ["Sc", "2a", 0, 0, 0], ["Sc", "4e", 0.2531, 0.6768, 0.252], ["Ga", "4e", 0.0038, 0.1212, 0.6259], ["Ga", "4e", 0.4211, 0.5331, 0.6346]], "relaxed_in": "r²SCAN", "starting_structure": "a calculated one from the Alexandria database"}, "ground_state": {"method": "r²SCAN", "program": "dft", "energy_above_hull_meV_per_atom": 0, "magnetic_order": "none"}, "notes_on_the_results": {"notes": ["The plasma frequency is 1.86 eV along b, 1.63 at 9° from a and 1.36 at 9° from the normal to the ab plane, with a root mean square of 1.63. On their own k-mesh, these sums have 0.56 states per eV and atom at the Fermi level.", "The resistivity times λ is 32.6 × 10⁻¹⁶ Ω m² along b, 39.1 at 11° from a and 55.4 at 11° from the normal to the ab plane, with a harmonic mean of 40.4."]}, "run_times": {"this_property": ["r²SCAN single point with band energies, 10 runs (18 atoms, 126 k-points): from 14 s (bands at 165 k-points) to 2.2 min (bands at 1,482 k-points) on 16 vCPUs (AMD EPYC), summing to 11 min.", "BoltzTraP2, band interpolation and Boltzmann transport, 5 runs (18 atoms, 10 bands): from 2 s (64 irreducible k-points) to 38 s (2,964 irreducible k-points) on 4 vCPUs (Intel Xeon), summing to 51 s.", "Together these used 3.0 vCPU-hours."]}}